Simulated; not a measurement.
{"formula": "Ti3Mn2Ir", "space_group": "P4/mmm", "property": "magnetocrystalline anisotropy and orbital moments", "method": {"name": "r²SCAN with spin–orbit coupling, in the projected form, by second variation, summed by tetrahedra", "program": "dft", "known_error": "On 20 ferromagnetic metals in our tests, given their measured structures and orders, it had the measured easy direction for 16 and the anisotropy constant within a factor of two for 10, but another order can reverse its sign. r²SCAN has no unique form for spins that can tilt. On 60 random magnets with small cells, in the DFT code but with smearing, older PAW data and coarser k-meshes, the spin–orbit part in its multicollinear form, which we trust less, differed from the projected form's by a median of 21%, and had the other sign for 6. In the projected form, second variation came within 10% of self-consistent runs for 56 of the 58 of those that had both."}, "notes": ["The anisotropy is for 0 K, and includes the dipolar energy. We haven't tested the orbital moments against measurements.", "An element's sites are numbered as they come in the structure.", "The remaining notes are on the crystal's structure and ground state.", "r²SCAN can give a metal moments that are too large, or that the real one lacks, and can choose the wrong order."], "caution": "Some of these results are doubtful; see the notes after them.", "values": {"anisotropy_constant_MJ_per_m3": -0.016, "anisotropy_energy_meV_per_magnetic_atom": -0.0042, "easy_plane_at_right_angles_to": "c", "direction_is_clear_of_the_k_point_error": false, "spin_magnetisation_T": 0.1, "orbital_moments_μB": {"spins along c": {"Ti1": -0.014, "Ti2": -0.003, "Mn": 0.02, "Ir": 0.015}, "spins along a": {"Ti1": -0.014, "Ti2": -0.007, "Mn": 0.021, "Ir": 0.015}}}, "structure": {"cell": {"a": 3.008, "c": 9.093}, "sites": [["Ti", "1a", 0, 0, 0], ["Ti", "2g", 0, 0, 0.3208], ["Mn", "2h", 0.5, 0.5, 0.1653], ["Ir", "1d", 0.5, 0.5, 0.5]], "relaxed_in": "r²SCAN", "starting_structure": "a calculated one from the Alexandria database"}, "ground_state": {"method": "r²SCAN", "program": "dft", "energy_above_hull_meV_per_atom": 25, "magnetic_order": "ferrimagnetic"}, "notes_on_the_results": {"notes": ["Spin–orbit coupling is added to the collinear state by second variation. In r²SCAN the spin moments within atomic spheres are Ti1 −0.54, Ti2 −0.34, Mn 1.15, Ir 0.04 μB. The magnetic atoms are taken to be those of Mn.", "The spins come out lying in the plane at right angles to c. Along c they cost 0.0042 meV per magnetic atom more, so K = −0.016 MJ/m³, to within about 0.047 from the k-points and how they are summed. K is too near its error, so which direction is easier isn't settled.", "In meV per magnetic atom, the energy along a less that along c is made of −0.0009 from spin–orbit coupling in second variation with smearing, −0.0008 from removing the smearing and −0.0025 from the dipolar fields between the atoms (without a sample's shape). Half the change in each element's spin–orbit energy is Ti −0.0081, Mn +0.0000, Ir +0.0133. That splits what two elements cause together equally between them, and would add up to the first part if second order were exact. Here the shares add up to +0.0052, which is far from it, so they are at best a rough guide to which element causes the anisotropy.", "Orbital moments are means over a site's atoms, projected on orthogonalised (Löwdin) atomic orbitals, in second variation, and positive where parallel to the atom's spin.", "The anisotropy field 2|K|/M would be 0.41 T, but no field, magnetic hardness or energy product is given as a value, since K's sign isn't settled.", "The elements' parts add up to far more than the first part, as second order isn't enough, so second variation may be far off a self-consistent result.", "The dipolar part is summed over the spin density of the run without spin–orbit coupling. It leaves out each atom's field on itself, taking an atom to be all the points that lie nearest to it. With touching spheres as the atoms, it would be −0.0022 meV per magnetic atom, in place of −0.0025.", "In its projected form, r²SCAN sees the spin density only along the direction that is being tested, so a tilt of the spins away from that direction has no exchange field.", "By the DFT code's own check, second variation's spin–orbit part may be off even in sign, through terms of higher order in the coupling or too coarse a k-mesh.", "The finest k-mesh has 3,456 points. The directions' energies are summed on it by tetrahedra, which have no smearing but converge more slowly with the k-mesh. The density, the spin and orbital moments and the elements' shares have a Gaussian smearing of 0.1 eV. The PAW data and the cutoff, of 627 eV, are the defaults of the DFT code."]}, "run_times": {"this_property": ["r²SCAN single point (6 atoms, 432 k-points, spin-polarised): 36 s on 4 vCPUs (Intel Xeon).", "NumPy and SciPy, dipolar sum over the spin density: 4 s on 4 vCPUs (Intel Xeon).", "r²SCAN single point with force-theorem magnetic anisotropy, continued from the converged state (6 atoms, 432 k-points, 3,456-point k-mesh for the non-self-consistent bands, spin-polarised): 3.2 min on 4 vCPUs (Intel Xeon).", "Together these used 15 vCPU-minutes."]}}